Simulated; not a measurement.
{"formula": "B4C", "space_group": "Cm", "property": "the electronic and static permittivities, Born charges and optical vibrations at Γ", "method": {"name": "the dielectric response, starting from the crystal as relaxed in PBE+D3", "program": "our DFT code", "run_in": "PBE+D3", "as_run": ["Our DFT code calculated the response to a field and the vibrations at Γ by perturbation theory in PBE+D3, for the relaxed crystal."], "by_quantity": ["birefringence: PBE+D3, of the electrons alone, at long wavelengths; in size", "refractive index: PBE+D3, of the electrons alone, at long wavelengths"], "in_general": "Perturbation theory gives the electronic permittivity and, except in most magnets, the Born charges. Where it can't take the ground state's functional, another stands in. Harmonic vibrations give the ions' part. Against measurements, r²SCAN's electronic permittivity was typically 5% off (HSE06's 2%), at worst 31% high or 66% low, and the top frequency 3%. Across 120 crystals, r²SCAN's static permittivity was typically 4% off below 20, and 21% above. Our DFT code gives the electrons' response and force constants. A repeat uses VASP. Our own scripts take slopes where runs give only forces or Berry phases, impose symmetry and sum rules, find the modes, and apply Gonze and Lee's formulas.", "caveats": ["Real boron carbide has mostly B₁₁C icosahedra and C–B–C chains, and is rhombohedral because the C takes different places in different icosahedra. In this ordered monoclinic model it always takes the same."]}, "notes": ["Our DFT code calculated the response to a field and the vibrations at Γ by perturbation theory in PBE+D3, for the relaxed crystal."], "values": {"electronic_permittivity": 7.03, "static_permittivity": 8.2, "refractive_index": 2.652, "birefringence": 0.038, "lowest_optical_vibration_at_Γ_in_cm⁻¹": 359, "highest_vibration_at_Γ_without_the_longitudinal_shift_in_cm⁻¹": 1603, "highest_vibration_at_Γ_with_the_longitudinal_shift_in_cm⁻¹": 1633}, "structure": {"cell": {"a": 8.72, "b": 5.572, "c": 5.022, "beta": 118.74}, "sites": [["B", "2a", 0, 0, 0], ["B", "2a", 0.1848, 0, 0.657], ["B", "2a", 0.3828, 0, 0.6309], ["B", "2a", 0.6935, 0, 0.8074], ["B", "4b", 0.0245, 0.1625, 0.3244], ["B", "4b", 0.1324, 0.2568, 0.1182], ["B", "4b", 0.2505, 0.2544, 0.5139], ["B", "4b", 0.3564, 0.161, 0.3033], ["C", "2a", 0.1966, 0, 0.9941], ["C", "2a", 0.5717, 0, 0.9232], ["C", "2a", 0.8184, 0, 0.7002]], "relaxed_in": "PBE+D3", "starting_structure": "a calculated one from the Materials Project"}, "notes_on_the_results": {"notes": ["Electronic permittivity ε∞, with the ions held: 7.09 along b, and from 6.91 to 7.11 in the plane of a and c, with a mean of 7.03. Well below the gap and above the vibrations, the mean gives a refractive index of 2.652, and the birefringence is 0.038.", "Born charges in e, as means over directions, with their range over an element's sites: B −0.20 to +2.45, C −1.85 to −0.67.", "Static permittivity, with the ions free and the cell held: 8.70 along b, and from 7.51 to 8.54 in the plane of a and c, with a mean of 8.25. Of the 1.21 that the ions add to the mean, 0.35 comes from the vibration at 359 cm⁻¹ (kinetic energy 94% B) and 0.34 from that at 395 cm⁻¹ (98% B). The polar vibrations' mean frequency, weighted by what each adds and taken over inverse squares, is 468 cm⁻¹.", "Optical vibrations at Γ, without the longitudinal shift, run from 359 to 1603 cm⁻¹, and number 42. The lowest one's kinetic energy is 94% B, and the highest one's 64% B and 36% C. With the field that a long polar wave brings, the highest frequency in any direction is 1633 cm⁻¹."]}, "run_times": {"this_calculation": ["Our DFT code, PBE+D3 DFPT Γ-point phonons, permittivity and Born charges with their ground state (15 atoms, 80 k-points, 96-point k-mesh for the field's response in a reduced basis): 1.9 min on 16 vCPUs (Intel Xeon)."]}}